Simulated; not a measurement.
{"formula": "Co2(OH)3Br", "space_group": "C2/m", "property": "effective masses", "method": {"name": "r²SCAN+U without spin–orbit coupling or phonons, as the bare bands' conductivity masses, averaged over each edge's carriers at 300 K", "program": "The DFT code and BoltzTraP2 26.3.1"}, "notes": ["A carrier's mass is the harmonic mean over directions.", "The distance to the next band is the least at one k-point, among the states within 0.1 eV of the edge.", "A density-of-states mass is that of one band with both spins which would hold as many carriers.", "The moments are held in their order, which a real crystal may have lost at 300 K. Another order, even of nearly the same energy, can halve or double a heavy mass.", "Values are capped at 50 mₑ. A heavier mass is only rough, and the interpolation's noise can make it far too light.", "These masses can depend strongly on the U, and with the same U two codes differed by a quarter in one of our tests. Real carriers in such a crystal may hop as small polarons, which are left out.", "Coordinates of k are in the reciprocal axes of the conventional cell.", "The remaining notes are on the crystal's structure and ground state.", "In our tests on oxides, the gap in r²SCAN with a U missed measured ones by 0.5 eV on average, and was about as often too wide as too narrow.", "r²SCAN+U can choose the wrong magnetic order, or give one to a crystal that really has none.", "With a U, an order of the d orbitals can distort a crystal far more than it really does."], "caution": "Some of these results are doubtful; see the notes after them.", "structure": {"cell": {"a": 10.522, "b": 7.024, "c": 6.313, "beta": 117.56}, "sites": [["Co", "2a", 0, 0, 0], ["Co", "2c", 0, 0, 0.5], ["Co", "4e", 0.25, 0.25, 0], ["O", "4i", 0.2303, 0, 0.1526], ["O", "8j", 0.037, 0.1907, 0.7726], ["H", "4i", 0.2727, 0, 0.3249], ["H", "8j", 0.0279, 0.2978, 0.2709], ["Br", "4i", 0.2898, 0, 0.7078]], "relaxed_in": "r²SCAN+U (U = 2.3 eV on Co)", "starting_structure": "a calculated one from the Materials Cloud three-dimensional crystals database, as copied in the data set Massive Atomic Diversity"}, "values": {"electron_mass_mₑ": "over 50", "electron_masses_by_direction_mₑ": {"along b": 34, "at 11° from a": "over 50", "at 11° from the normal to the ab plane": "over 50"}, "electron_density_of_states_mass_mₑ": 25, "effective_density_of_conduction_states_at_300_K_per_cm3": 3.1e+21, "conduction_bottom_at": "zone-boundary point k = (0, 0, 0.5)", "distance_to_the_next_conduction_band_of_its_spin_eV": 0.01, "distance_to_the_conduction_bottom_of_the_other_spin_eV": 0.01, "hole_mass_mₑ": 2.4, "hole_masses_by_direction_mₑ": {"along b": 1.4, "at 10° from the normal to the bc plane": 3.6, "at 10° from c": 4.1}, "hole_density_of_states_mass_mₑ": 1.5, "effective_density_of_valence_states_at_300_K_per_cm3": 4.8e+19, "valence_top_at": "Γ", "distance_to_the_next_valence_band_of_its_spin_eV": 0.34, "distance_to_the_valence_top_of_the_other_spin_eV": 0.41}, "ground_state": {"method": "r²SCAN+U", "program": "dft", "energy_above_hull_meV_per_atom": 0, "magnetic_order": "ferrimagnetic", "kind_of_order_is_decided_in_this_method": false}, "notes_on_the_results": {"notes": ["Electrons, whose edge lies at the zone-boundary point k = (0, 0, 0.5): 33.5 mₑ along b, 54 at 11° from a and 130 at 11° from the normal to the ab plane, with a harmonic mean of 53. Their density-of-states mass, that of one band with both spins which would hold as many carriers as all their valleys do, is 24.6 mₑ. At the edge's own wavevector, the next band of its spin lies 0.04 eV higher. Among the states within 0.1 eV of the edge, that vertical distance falls to about 0.01 eV. The other spin's edge lies about 0.01 eV higher.", "HSE06 puts the conduction bottom at Γ, so the electrons' masses may differ from these.", "The remaining notes are on the crystal's structure and ground state.", "The crystal's structure is within 0.1 Å of space group R-3m.", "The crystal's relaxation began in space group R-3m with 18 atoms in the primitive cell, and didn't keep that symmetry.", "The magnetic order is undecided, since the lowest states are too close to rank with confidence.", "The gap depends on the order: in r²SCAN+U and on the same k-points, another state, with opposed spins and no net moment, has a gap that is 0.24 eV wider."], "on_the_method": {"known_error": "We have no test on magnets or on bands as narrow as its electrons', whose masses depend strongly on the functional and the U, and whose real carriers often hop as small polarons."}}, "run_times": {"this_property": ["r²SCAN+U single point with band energies, 6 runs (18 atoms, 192 k-points, spin-polarised): from 13 s (bands at 1 k-point) to 40 s (bands at 320 k-points) on 16 vCPUs (AMD EPYC), summing to 2.6 min.", "BoltzTraP2, band interpolation and Boltzmann transport (18 atoms, 9 bands, 378 irreducible k-points): 11 s on 4 vCPUs (AMD EPYC).", "Together these used 43 vCPU-minutes."]}}